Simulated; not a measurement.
{"formula": "SrAuAl", "space_group": "P4/nmm", "property": "electric field gradients and quadrupole couplings", "method": {"name": "r²SCAN", "program": "dft", "known_error": "These runs use's own PAW data, which differ from the ground state's."}, "notes": ["The gradients are for atoms at rest. Vzz is the tensor's principal value of largest size. A coupling is the size of eQVzz/h, for the isotope's tabulated quadrupole moment Q (Stone, IAEA, INDC(NDS)-0833, 2021).", "Spin–orbit coupling is left out, which can move the gradients at and beside Au. In our tests it moved some heavy elements' by next to nothing, and Bi's in Bi₂Se₃ by over half."], "caution": "Some of these results are doubtful; see the notes after them.", "values": {"sites": {"Sr": {"Vzz_1e21_V_per_m2": 1.43, "asymmetry": 0.0, "isotope": "87Sr", "quadrupole_coupling_size_MHz": 10.6, "highest_NQR_line_MHz": 1.76}, "Au": {"Vzz_1e21_V_per_m2": 2.51, "asymmetry": 0.0, "Vzz_axis": "along c", "isotope": "197Au", "quadrupole_coupling_size_MHz": 33.2, "highest_NQR_line_MHz": 16.6}, "Al": {"Vzz_1e21_V_per_m2": -0.16, "asymmetry": 0.0, "isotope": "27Al", "quadrupole_coupling_size_MHz": 0.567, "highest_NQR_line_MHz": 0.17}}}, "structure": {"origin_choice": 2, "cell": {"a": 4.457, "c": 7.453}, "sites": [["Sr", "2c", 0.25, 0.25, 0.3417], ["Au", "2c", 0.25, 0.25, 0.8125], ["Al", "2a", 0.75, 0.25, 0]], "relaxed_in": "r²SCAN", "starting_structure": "a calculated one from the Alexandria database"}, "ground_state": {"method": "r²SCAN", "program": "dft", "energy_above_hull_meV_per_atom": 18, "magnetic_order": "none"}, "notes_on_the_results": {"notes": ["At Au, a coarser mesh of k-points changes the gradient by 10%.", "By Löwdin's projections in the DFT code, Au's d orbitals hold 9.57 electrons, and dxy + dx²−y² − (dxz + dyz)/2 − dz² is −0.04, with z along the axis of Vzz. These counts move charge from anions to cations, so they compare only between sites with like neighbours, and to about 0.03 electron. A positive imbalance makes Vzz more positive, but uneven p orbitals, which aren't counted, often outweigh it.", "The gradient at Au is less sure than the known error says. Those of linear gold(I) were 11 to 38% too small, and those of square-planar gold(III) up to 1.9 mm/s off, most of all where the measured one is near zero.", "At Sr and Al, a coarser mesh of k-points may change the gradient by up to a quarter, or by 0.04 × 10²¹ V/m² where it is small.", "The remaining notes are on the crystal's structure and ground state.", "The crystal lies 18 meV per atom above another structure of this formula, one from Alexandria in space group P2_13."]}, "run_times": {"this_property": ["r²SCAN single point with electric field gradients (6 atoms, 2,592 k-points): 32 s on 4 vCPUs (Intel Xeon).", "r²SCAN single point with electric field gradients on a coarser k-mesh as a check (6 atoms, 1,176 k-points): 34 s on 4 vCPUs (Intel Xeon).", "r²SCAN single point (6 atoms, 576 k-points): 15 s on 4 vCPUs (AMD EPYC).", "Together these used 5.4 vCPU-minutes."]}}